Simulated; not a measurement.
{"step": "Rh(acac)(cod)* → Rh(CH3C(O)CHC(CH2)O)(cod)* + H*", "covered_by": "CH3*, 4 in the cell, or 2.5 a nm²", "abbreviations": {"acac": "acetylacetonate, C5H7O2", "cod": "1,5-cyclooctadiene, C8H12"}, "face": "Rh(111)", "about": "Part of a network of reactions for the thermal atomic layer deposition of Rh on itself. The slab was cut from the crystal at rev-vdW-DF2's lattice (a = 3.811 Å), and is 6.6 Å thick, with its lowest 50% of atoms held. In rev-vdW-DF2's tests of this slab with Cl, CO and an adatom, a finer k-mesh than the energies' moved an energy of adsorption by up to 0.01 eV (0.6%), a wider cell (where the site was the same) by 0.04 eV (2.1%), and more held layers by 0.06 eV (3.0%), where the percentages are of those energies' mean size. The clean slab has no moment in rev-vdW-DF2, but r²SCAN+rVV10 has a magnetic state that is 3 meV an atom lower, which isn't used.", "method": "Plane-wave PAW DFT in our DFT code. rev-vdW-DF2 made the structures and vibrations, from starts that learned potentials proposed, and r²SCAN+rVV10, optB88-vdW and RPBE are single points on those structures. optB88-vdW is close kin to rev-vdW-DF2, so their agreement shows little. RPBE has no dispersion, so it binds large fragments too weakly, to the slab and to each other. A star marks what is adsorbed. Energies are electronic, with no zero-point energy unless they say so. PET-MAD ran with D3 dispersion. The slab is Rh100, with its lowest 50 atoms held, in a cell of 1.57 nm² by 25 Å, with a dipole correction. Its k-mesh is 2×2 shifted for structures and 3×3 for energies, which are extrapolated from a Gaussian smearing of 0.2 eV. Each energy had a search for lower electronic states. rev-vdW-DF2's also tested for a magnet, and the other methods have spin only where it found one. In a bond or a structure the slab's atoms are marked (s) and the layer's (l), and z is from the slab's highest atom under the layer alone. Atoms count as bonded within 1.22 times the sum of their covalent radii plus 0.1 Å, and hollows of different stacking aren't told apart. Wavenumbers are with the slab held still, so by the reduced mass the stretch of a bond to one of its atoms is too low, by up to about half where that atom is much the lighter. The layer is held still too, so the stretch of a heavy atom's bond to one of its light atoms can be several times too low. The layer's copies are spectators, and whatever the equation names is added to them. Every structure has that same count, which stay whole on the slab but are arranged anew, and its energy is taken against the layer alone, as its own search arranged it, which needn't be the lowest way. What is added can squeeze the spectators into the rest of a small cell, which can cost more than on a wide face at this coverage. Only a metal atom that is added, bare or in a complex, may bond to spectators, and not if one of its ligands is their like. Any other bond to one counts as another species, and so as another step. Whether such a layer would form, or last at a process's temperature, isn't tested here. Each reactant and product is at its lowest found, in a cell of its own with the whole layer. But Rh(acac)(cod)* was sought by landing the free molecule, so a lower form may lie behind a barrier. A path may pass through such a form, and the values still count from the given one.", "the_layer_alone_in_rev-vdW-DF2": {"copies_by_their_bonds": {"C to 3 Rh": 4}}, "search": "The learned potential PET-MAD began 18 scans and 40 guesses with the bonds half made, tried tops in 64 further arrangements of the spectators, and refined the lowest. DFT tried 3 of its lowest paths, and a lower one may exist. Moves between sites, of the spectators too, are taken to be faster than the step.", "known_errors": ["Against 15 barriers of small molecules on Ru, Rh, Ir and NiAl, derived from measurements (three are those of functionals that match molecular beams, one of them RPBE), the mean absolute error was 0.41 eV (46% of the mean size) in rev-vdW-DF2, 0.50 (55%) in r²SCAN+rVV10, 0.35 (39%) in optB88-vdW and 0.16 (18%) in RPBE. On average rev-vdW-DF2 put the 7 from the gas 0.56 eV (77%) too low, the 5 splittings on the surface 0.29 eV (31%) too low and the 3 recombinations 0.28 eV (22%) too high. In rev-vdW-DF2, 29 differences between them of over 0.2 eV (0.87 on average) were 58% off, and 86% had the right sign. So rev-vdW-DF2 missed our pass mark (0.2 eV and 25%, with differences under 50% off and 85% right in sign). RPBE met it. Trends between faces are barely tested. No measured case had a halogen, a precursor or a large ligand, or was on Mo or a silicide.", "In all 26 whole reactions that were checked against tabulated enthalpies (of metal halides, carbonyls and RuO₄), all four methods put the way from the gaseous precursor to the film too far uphill, by a mean 1.6 to 1.9 eV a molecule (47% to 57% of the mean size). Their spread doesn't show this error, and how it's shared among the steps is unknown.", "That check is of clean faces. Among spectators only two values were checked, water's binding among O on Ru and CO's barrier to burning among O on Rh (with 0.44 of a layer, against the measured 0.5), and the mean absolute error was 0.18 eV (20% of the mean size) in rev-vdW-DF2, 0.33 (37%) in r²SCAN+rVV10, 0.18 (21%) in optB88-vdW and 0.27 (30%) in RPBE. These are too few for a pass.", "A lower arrangement may exist. A fragment that is no step's reactant has seldom had such a start.", "Of 161 random states and tops on covered faces, a search twice as long from another seed found one lower by over 0.1 eV for 29 (18%), by 1.12 eV at most, and only a higher one for 25. It found one for 1 of the 2 that had none.", "In 14 random cases with no spin in the narrower cells, VASP's r²SCAN+rVV10 gave the saddles' heights over their two ends within 0.008 eV of this program's on average (1.0% of their mean size), and 0.04 eV at worst."], "outcome": "The top is a saddle that was converged on DFT's forces, with a negative curvature along its mode. DFT relaxations from its two sides gave the structures before and after it. Those could stop at 0.05 eV/Å, so either may be a shelf and no true minimum.", "top_above_the_reactants_eV": {"covered": {"rev-vdW-DF2": 0.49, "r²SCAN+rVV10": 0.44, "optB88-vdW": 0.59, "RPBE": 0.61, "range": "0.17 eV, 32% of their mean size (0.15 eV without RPBE)"}, "clean": {"rev-vdW-DF2": 0.44, "r²SCAN+rVV10": 0.38, "optB88-vdW": 0.55, "RPBE": 0.55}}, "top_above_the_free_molecule_eV": {"covered": {"rev-vdW-DF2": -2.02, "r²SCAN+rVV10": -2.52, "optB88-vdW": -2.53, "RPBE": 0.9, "range": "3.43 eV, 172% of their mean size (0.51 eV without RPBE)", "signs": "differ, but only by RPBE's"}, "clean": {"rev-vdW-DF2": -2.24, "r²SCAN+rVV10": -2.99, "optB88-vdW": -2.2, "RPBE": 1.06}}, "rise_of_the_top_from_the_clean_face_eV": {"rev-vdW-DF2": 0.22, "r²SCAN+rVV10": 0.48, "optB88-vdW": -0.33, "RPBE": -0.16, "range": "0.81 eV, 272% of their mean size (0.81 eV without RPBE)", "signs": "differ"}, "rates": {"about": "By transition-state theory, at kT/h over the highest in free energy of the top and the two sides, with no tunnelling, diffusion or count of equivalent paths. Where two fragments meet, a constant is per site, and is to be multiplied by both coverages. The adsorbate's atoms vibrate harmonically on a rigid slab, with imaginary modes and those under 50 cm⁻¹ raised to that, which understates the entropy of what is loosely bound. They leave out the layer's own vibrations and the entropy of its arrangements. The products apart have no energy here, so no rise to them is counted.", "°C": [200, 300, 400], "forward": {"rev-vdW-DF2_zero_point_change_to_the_top_eV": -0.15, "rev-vdW-DF2_prefactor_over_the_top_at_300_°C_per_s": "5.4e+12", "log10_rate_constant_per_s": {"rev-vdW-DF2": [9.0, 9.7, 10.2], "r²SCAN+rVV10": [9.6, 10.2, 10.6], "optB88-vdW": [7.9, 8.8, 9.4], "RPBE": [7.8, 8.7, 9.3], "range": [1.8, 1.5, 1.3], "range_without_RPBE": [1.7, 1.4, 1.2]}}, "from_the_gas": {"about": "Of an ideal gas that is trapped at every collision, and then either leaves or takes this step, on 15 sites a nm². It assumes a free way to where the path begins, which may be a ready hole in the layer, so the real chance may be orders of magnitude lower.", "collisions_per_site_and_s_at_10_Pa": [4600.0, 4200.0, 3800.0], "log10_chance_per_collision_if_the_way_in_is_free": {"rev-vdW-DF2": [0.0, 0.0, 0.0], "r²SCAN+rVV10": [0.0, 0.0, 0.0], "optB88-vdW": [0.0, 0.0, 0.0], "RPBE": [-15.6, -14.1, -13.1], "range": [15.6, 14.1, 13.1], "range_without_RPBE": [0.0, 0.0, 0.0]}}}, "in_rev-vdW-DF2": {"apart": {"Rh(acac)(cod)*": "Rh to 2 Rh; C to 1 Rh (×3); O to 1 Rh (×2)"}, "along_the_path": {"before": {"eV_against_the_top_on_the_structures_mesh": -0.5, "parting_C11–H13_Å": 1.1, "bonded": "Rh to 2 Rh; C to 1 Rh (×3); O to 1 Rh (×2)"}, "top": {"eV_against_the_top_on_the_structures_mesh": 0.0, "parting_C11–H13_Å": 1.41, "bonded": "Rh to 2 Rh; C to 1 Rh (×4); O to 1 Rh (×2); H to 1 Rh"}, "after": {"eV_against_the_top_on_the_structures_mesh": -0.4, "parting_C11–H13_Å": 2.2, "bonded": "Rh to 1 Rh; C to 1 Rh (×4); O to 1 Rh (×2); H to 3 Rh"}}, "at_the_top": {"bonds_to_the_slab_Å": {"Rh1–Rh(s)": [3.06, 3.08], "C6–Rh(s)": [2.23], "O7–Rh(s)": [2.15], "C8–Rh(s)": [2.15], "C10–Rh(s)": [2.18], "C11–Rh(s)": [2.27], "H13–Rh(s)": [1.76], "O15–Rh(s)": [2.15]}, "own_bonds_Å": {"C2–C6": 1.51, "Rh1–O7": 2.1, "C6–O7": 1.36, "C6–C8": 1.44, "C8–C10": 1.46, "C10–C11": 1.46, "Rh1–O15": 2.11, "C10–O15": 1.36, "Rh1–C16": 2.12, "Rh1–C18": 2.12, "C16–C18": 1.41, "C18–C20": 1.51, "C20–C23": 1.54, "Rh1–C26": 2.14, "C23–C26": 1.52, "Rh1–C28": 2.11, "C26–C28": 1.41, "C28–C30": 1.51, "C16–C33": 1.52, "C30–C33": 1.53}, "bader_charge_e": -0.31, "bader_charges_e": {"Rh1": 0.64, "C2": 0.02, "C6": 0.52, "O7": -1.03, "C8": -0.08, "C10": 0.54, "C11": -0.08, "O15": -1.04, "C16": -0.07, "C18": -0.08, "C20": 0.04, "C23": 0.04, "C26": -0.09, "C28": -0.07, "C30": 0.06, "C33": 0.05}, "work_function_eV": {"the_layer_alone": 4.51, "with_it": 4.01}, "wavenumbers_cm-1": "708i 51 57 77 82 86 103 129 160 164 181 188 234 242 247 259 268 283 300 327 336 374 381 392 396 402 427 459 482 497 509 540 567 601 661 668 690 767 782 803 810 817 850 856 860 864 876 894 942 962 964 977 984 991 1002 1050 1050 1053 1077 1103 1139 1156 1169 1191 1211 1215 1225 1259 1260 1264 1284 1298 1317 1339 1345 1348 1379 1390 1394 1407 1416 1421 1430 1444 1453 1467 1480 2750 2873 2886 2891 2897 2904 2926 2934 2947 2948 2955 2987 2997 3013 3015 3022 3034 3079", "to_the_nearest_spectators_Å": ["H24–H(l) 2.25", "O7–H(l) 2.39", "H19–H(l) 2.43"], "structure_Å": "Rh1 0.00 0.00 2.72; C2 -2.00 3.68 2.84; H3 -1.68 3.58 3.89; H4 -1.33 4.44 2.37; H5 -3.03 4.06 2.80; C6 -1.86 2.33 2.17; O7 -0.56 1.92 2.11; C8 -3.00 1.47 2.18; H9 -3.92 1.91 2.58; C10 -3.02 0.01 2.07; C11 -4.24 -0.73 2.40; H12 -4.05 -1.72 2.84; H13 -5.01 -1.24 1.34; H14 -5.03 -0.16 2.91; O15 -1.87 -0.70 2.03; C16 1.11 0.88 4.30; H17 0.70 1.88 4.41; C18 1.97 0.64 3.19; H19 2.20 1.50 2.54; C20 2.97 -0.48 3.18; H21 3.77 -0.29 3.92; H22 3.48 -0.46 2.18; C23 2.35 -1.88 3.37; H24 2.81 -2.57 2.65; H25 2.58 -2.28 4.38; C26 0.84 -1.92 3.15; H27 0.52 -2.62 2.36; C28 -0.14 -1.59 4.10; H29 -1.13 -2.04 3.95; C30 0.10 -1.08 5.51; H31 -0.85 -0.68 5.89; H32 0.37 -1.93 6.18; C33 1.17 0.02 5.55; H34 2.17 -0.43 5.64; H35 1.02 0.65 6.44; Rh(s) -1.33 -0.43 -0.03; Rh(s) 1.34 -0.37 0.00; Rh(s) -2.71 2.07 0.13; Rh(s) -0.01 1.98 0.03; Rh(s) -4.04 -0.36 0.18; H(l) 4.87 -3.48 2.60; H(l) 1.00 3.67 2.59; H(l) 4.49 2.31 2.58"}}, "notes": ["In RPBE the reactant lies above the free molecule at this structure, so barriers and rates from that state mean little there."], "doubts": ["The barrier to getting through the layer from the gas has no estimate here, and may be what limits this step."], "run_times": ["a search for a fragment's layers with the learned potential PET-MAD (200 atoms): 8,396 s on 16 vCPUs (Intel Xeon).", "anneals by molecular dynamics, and relaxations with a learned potential, and not DFT (116 atoms): 115 s on one shared H100.", "relaxations with a learned potential, and not DFT (116 atoms): 1 s on one shared H100.", "rev-vdW-DF2 relaxation of a slab in our DFT code, 5 runs (116 atoms): 98 to 408 s each on 16 vCPUs (AMD EPYC, Intel Xeon).", "rev-vdW-DF2 single point on a slab in our DFT code, with a search for lower electronic states, 4 runs (116 to 151 atoms): 235 to 1,912 s each on 16 vCPUs (AMD EPYC, Intel Xeon).", "a search for a fragment's poses with the learned potential PET-MAD (135 atoms): 2,110 s on 16 vCPUs (AMD EPYC).", "a search for a step's saddles with the learned potential PET-MAD, 2 runs (135 to 151 atoms): 1,804 to 2,715 s each on 16 vCPUs (AMD EPYC, Intel Xeon).", "a search for a fragment's poses among spectators with the learned potential PET-MAD (151 atoms): 2,596 s on 16 vCPUs (AMD EPYC).", "rev-vdW-DF2 search for a saddle and its ends in our DFT code, with the learned potential PET-MAD choosing the steps (151 atoms): 2,071 s on 16 vCPUs (AMD EPYC).", "r²SCAN+rVV10 single point on a slab in our DFT code, with a search for lower electronic states, 2 runs (116 to 151 atoms): 418 to 2,014 s each on 16 vCPUs (AMD EPYC, Intel Xeon).", "optB88-vdW single point on a slab in our DFT code, with a search for lower electronic states, 2 runs (116 to 151 atoms): 125 to 496 s each on 16 vCPUs (AMD EPYC, Intel Xeon).", "RPBE single point on a slab in our DFT code, with a search for lower electronic states, 2 runs (116 to 151 atoms): 138 to 366 s each on 16 vCPUs (Intel Xeon).", "rev-vdW-DF2 force constants of an adsorbate by finite differences in our DFT code, 6 runs (151 atoms): 1,493 to 2,729 s each on 16 vCPUs (AMD EPYC, Intel Xeon)."]}